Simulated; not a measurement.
{"formula": "La6WO12", "space_group": "R-3", "property": "point defect", "of": {"defect": "Mg on La's site"}, "method": {"name": "HSE06 supercell at one k-point, with the atoms held where r²SCAN left them after a search in PBEsol, and corrected for its size", "program": "VASP 6.6.1, with our DFT code for the band gap and the permittivities, and pydefect 0.10.1 for the correction", "known_error": "Only two deep acceptors' levels were checked, which were 0.06 and 0.13 eV deeper than measured."}, "notes": ["Charges from +3 to −1 were calculated, in a supercell of 57 atoms whose images lie 9.9 Å apart. There, at one mean-value k-point, away from Γ, VASP relaxed 14 defect structures with PBEsol, and then, with r²SCAN, the best at each charge that the defect held. A relaxation stops, often at its first step in the second functional, once it is predicted to gain under 4 meV more in the first or 8 meV in the second, and that gain is counted. One that runs out of steps may have up to 50 meV left. The size correction (after Kumagai and Oba) uses a static permittivity of 20 to 29 by axis.", "This Mg has no valence electron left to give once the defect's charge is −1, so at +1 the further holes are on the host's atoms. Only the nearest neighbours are listed, so longer bonds may be left out.", "The remaining notes are on the crystal's structure and ground state.", "In a wide-gap oxide of Ti, V, Nb, Ta, Mo or W, the gap in r²SCAN is typically 0 to 15% below the measured edge of absorption, by our tests."], "caution": "Some of these results are doubtful; see the notes after them.", "values": {"host_band_gap_eV": 4.57, "stable_charges": [2, 1, -1], "transition_levels": [{"charges": "+2/+1", "above_valence_band_eV": 0.76, "below_conduction_band_eV": 3.81}, {"charges": "+1/-1", "above_valence_band_eV": 1.41, "below_conduction_band_eV": 3.16}]}, "structure": {"cell": {"a": 10.305, "c": 9.935}, "sites": [["La", "18f", 0.0477, 0.7916, 0.6487], ["W", "3a", 0, 0, 0], ["O", "18f", 0.0372, 0.8095, 0.4045], ["O", "18f", 0.04, 0.8649, 0.8937]], "relaxed_in": "r²SCAN", "starting_structure": "a calculated one from the Alexandria database"}, "ground_state": {"method": "r²SCAN", "program": "our DFT code", "energy_above_hull_meV_per_atom": 0, "magnetic_order": "none"}, "notes_on_the_results": {"notes": ["VASP then ran HSE06 on four of the defect's structures and on the perfect cell, with the atoms held. Those are the states that were stable in r²SCAN or might become so, and the hybrid hasn't tested any other charge. The valence-band top is the perfect cell's highest level, moved by r²SCAN's step from its k-point to the true top, and the gap of 4.6 eV is HSE06's by our DFT code. These values leave out spin–orbit coupling, which narrows the ground state's gap by 0.10 eV.", "As the Fermi level rises through the gap, the defect's charge goes from +2 to +1, then −1. (+2/+1) lies 0.76 eV above the valence-band top and 3.81 eV below the conduction-band bottom. (+1/−1) lies 1.41 eV above the valence-band top and 3.16 eV below the conduction-band bottom. It takes more than one electron at once (negative U), and there the charge 0 lies 0.46 eV higher.", "Counting from the valence-band top, the study from r²SCAN's energies, in the same gap, has (+2/+1) at 0.71 eV; (+1/−1) at 1.31 eV.", "At a charge of −1, it has 4 O at 2.01 to 2.11 Å, where La had 7 O at 2.33 to 2.77 Å (of which 3 O are now 2.79 to 3.58 Å away), and lies 0.5 Å off the site. At a charge of +1, it has 5 O at 1.97 to 2.43 Å, where La had 7 O at 2.33 to 2.77 Å (of which 2 O are now 3.44 to 3.57 Å away), and lies 0.7 Å off the site, and one O atom has moved 1.0 Å towards the defect's site, and two O have formed a bond of 1.53 Å. At a charge of +2, with one unpaired electron and 93% of the atoms' spin on two O, it has 5 O at 1.92 to 2.51 Å, where La had 7 O at 2.33 to 2.77 Å (of which 2 O are now 3.42 to 3.58 Å away), and lies 0.8 Å off the site, and one O atom has moved 1.0 Å towards the defect's site, and two O have formed a bond of 1.36 Å.", "At a charge of +2, HSE06 leaves a force of 1.7 eV/Å, net of any in the perfect cell, on an atom, so that state might gain up to some tenths of an eV by relaxing.", "In the study in r²SCAN, the last hole at a charge of +2 is bound hardly more deeply, if at all, than one that traps itself in the perfect crystal, which gains 0.69 eV with its self-interaction avoided. So it may belong or pass to the host, and that charge may not be stable. In such a compound of W, HSE06's gap may be too wide as well as too narrow, and the levels' depths err with it."]}, "run_times": {"this_property": ["Our DFT code, r²SCAN single point (19 atoms, 54 k-points): 10 s on 4 vCPUs (AMD EPYC).", "Our DFT code, HSE06 single point with band energies (19 atoms, 3×3×3 k-mesh, bands at 3 k-points): 98 s on 16 vCPUs (AMD EPYC).", "Our DFT code, r²SCAN single point with band energies (19 atoms, 81 k-points, bands at 4 k-points): 17 s on 4 vCPUs (AMD EPYC).", "Our DFT code, r²SCAN DFPT Γ-point phonons, permittivity and Born charges with their ground state (19 atoms, 54 k-points, further k-points of its own for the field's response): 55 s on 16 vCPUs (AMD EPYC).", "pydefect, finite-size charge corrections, 17 runs: 2 to 4 s each on 4 vCPUs, summing to 48 s.", "Its runs, timed or not, include those on the perfect crystal, and the semilocal search for the defect's structures."]}}